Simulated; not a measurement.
{"subject": "Diffusion of one Os adatom on bare TiN(100)", "series": ["Adatoms on bare TiN(100), in which the adatom changes", "Os adatoms on bare faces of compounds and semiconductors, in which the substrate changes"], "substrate": "The cell has Ti₃₆N₃₆ and one adatom, in 8.96 × 8.96 Å at 90°, and is 21.9 Å high. The slab was cut from the bulk crystal, with 4 atomic layers. The lowest 2 are held at the bulk's places. Its lattice constants are r²SCAN+rVV10's. The clean slab was relaxed in each semilocal method, also from one random shake, which found nothing lower by over 0.02 eV.", "method": {"r²SCAN+rVV10": "Plane-wave PAW in the DFT code, with a cutoff of 570 eV (the middle of a smooth one), 4 × 4 k-points shifted off Γ, Gaussian smearing of 0.15 eV extrapolated to zero, and a dipole correction. Spin is collinear, with a free moment. Each site and saddle is converged to 0.03 eV/Å on DFT's own forces, and each saddle's DFT curvature along its path is negative or nearly zero, unless a doubt says otherwise. Forces had an SCF tolerance of 1e-6 eV an atom, which is looser than the default. Each energy had the default, and the program's search for lower electronic states.", "rev-vdW-DF2": "Converged in the same way in the same cell, with a cutoff of 510 eV. Its points began at r²SCAN+rVV10's, and it had no search of its own for other sites or paths.", "RPBE": "Converged in the same way in the same cell, with a cutoff of 510 eV. Its points began at r²SCAN+rVV10's, and it had no search of its own for other sites or paths.", "search": "The learned potential PET-MAD-S v1.6.0, corrected to this case's 16 r²SCAN+rVV10 points, proposed the structures. From 6 unlike places it found 1 site and traced 2 paths between sites. Exchange with the surface's atoms isn't covered. Every energy here is DFT's, but which sites a saddle joins, and the stability of each point in other directions, rest on that corrected potential.", "left_out": "The energies have no zero-point or thermal part, and no spin–orbit coupling. The cell is neutral, and the surface has no defects but those named."}, "known_errors": ["Against 87 measured barriers on flat faces, mostly of metals, r²SCAN+rVV10's median error is 26% (0.08 eV), more often too high than too low, which misses our mark of 20%. Between cases that share an adatom or a substrate and differ by over 0.1 eV, it has the right order in 169 of 186 pairs, with a mean error of 47% of the mean difference. The measurements have errors too, and those of different laboratories sometimes differ severalfold. Only 9 of them aren't on metals (Ge(001), Si(001), TiO2(110), graphene), and there the median error is 31% (0.09 eV), or 26% in PBEsol.", "Against 26 measured adsorption energies of metal atoms, nearly all on metals, r²SCAN+rVV10's median error is 26% (0.53 eV; always guessing the measured median gives 15%), and it binds too strongly in 21. That misses our mark of 10%.", "A harder search from other starts, begun on another potential, was made for 19 random cases of this sort (4 slower ones, on the less symmetric faces above all, had not ended, and may do worse). It changed 1 of 18 barriers by over 0.03 eV (+0.12 eV), and 3 more had a value in only one of the searches. Rearranged structures are only met by chance, and it met one over 0.1 eV below the usual search's lowest in 4 of those cases. In one its lowest site was 0.1 eV (3%) lower.", "Thicker or wider slabs of this sort weren't tried with an adatom."], "meanings": "An adsorption energy is from the clean slab and the free atom, and is negative where the atom binds. A barrier for hopping is the highest saddle on the lowest route that was found from the adatom's lowest site to a copy of it, less that site's energy. A structure counts as rearranged, and not as a site, if an atom of the slab has left its place, or if the adatom lies over 2 Å below where it would touch the slab from above (by covalent radii).", "doubts": ["Some of these results are doubtful; see the notes after them."], "energies_eV": {"barrier for hopping, in the easiest direction": {"r²SCAN+rVV10": 0.651, "rev-vdW-DF2": 0.73, "RPBE": 0.752}, "adsorption energy": {"r²SCAN+rVV10": -4.36, "rev-vdW-DF2": -4.737, "RPBE": -3.658}}, "agreement_between_methods": ["The barrier for hopping spans 0.101 eV among these 3 methods, or 14% of their mean size.", "The adsorption energy spans 1.079 eV among these 3 methods, or 25% of their mean size.", "They agree on the sign of each energy that more than one of them gives."], "rates_per_second": {"about": "At 25, 100, 250 and 400 °C, for crossing one copy of that saddle from the site that its barrier counts from, by transition-state theory with no tunnelling or recrossing. Every method takes r²SCAN+rVV10's prefactors, which treat the adatom alone, on a held slab, as a quantum harmonic oscillator. The prefactors haven't been checked against measurements, and an error of 0.1 eV in a barrier changes a rate 49-fold at 25 °C and 5.6-fold at 400 °C.", "hopping, in the easiest direction": {"prefactor": "1.7e12, 1.7e12, 1.7e12, 1.7e12 (from vibrations of 1.4, 2.0 and 6.2 THz at the site, and 2.7 and 3.9 THz across the saddle)", "r²SCAN+rVV10": "1.7e1, 2.8e3, 9.1e5, 2.3e7", "rev-vdW-DF2": "7.9e-1, 2.4e2, 1.6e5, 5.8e6", "RPBE": "3.4e-1, 1.2e2, 9.7e4, 4.0e6", "fastest_over_slowest": "51, 23, 9.4, 5.7"}}, "routes_in_r²SCAN+rVV10": {"barrier for hopping, in the easiest direction": "Routes of this height span the whole plane. On the corrected potential one of them has 2 moves, of 2.5 and 0.5 Å, and advances by (-3.0, 0.0) Å."}, "sites_and_saddles_in_r²SCAN+rVV10": {"lowest site": {"nearest_neighbours_A": "1 N at 1.90, 1 Ti at 2.40, 2 Ti at 2.76", "height_over_the_clean_slab's_outermost_atom_A": 1.66, "most_displaced_atom_of_the_slab": "N, by 0.21 Å", "adatom's_Bader_charge_e": -0.58, "adatom's_Hirshfeld_moment_muB": 0.0, "change_in_the_work_function_eV": 0.35, "atoms_around_the_adatom_A": "Os 0.00 0.00 0.00; N -0.29 -0.29 -1.86; Ti 1.25 1.25 -1.62; Ti 1.25 -1.76 -1.71; Ti -1.76 1.26 -1.71; Ti -1.79 -1.79 -1.79; N 2.78 -0.25 -1.72; N -0.25 2.78 -1.72; N -0.25 -3.25 -1.68; N -3.25 -0.25 -1.68; Ti -0.24 -0.24 -3.82; N 1.25 1.25 -3.79"}, "saddle of the hop": {"energy_over_the_lowest_site_eV": 0.651, "nearest_neighbours_A": "1 N at 2.36, 2 Ti at 2.36", "height_over_the_clean_slab's_outermost_atom_A": 1.74, "most_displaced_atom_of_the_slab": "Ti, by 0.14 Å", "adatom's_Bader_charge_e": -0.45, "adatom's_Hirshfeld_moment_muB": 1.82, "cell's_moment_muB": 1.54, "change_in_the_work_function_eV": 0.94, "adatom's_rough_share_of_the_motion_along_the_path": 0.89, "atoms_around_the_adatom_A": "Os 0.00 0.00 0.00; N 1.55 0.00 -1.78; Ti 0.00 1.56 -1.77; Ti 0.00 -1.56 -1.77; N -1.55 0.00 -1.78; N 1.50 -3.00 -1.77; N 1.50 3.00 -1.77; N -1.50 3.00 -1.77; N -1.50 -3.00 -1.77; Ti 3.00 1.50 -1.89; Ti 3.00 -1.50 -1.89; Ti -3.01 1.50 -1.89; Ti -3.01 -1.50 -1.89; Ti 1.47 0.00 -3.89; N 0.00 1.50 -3.88; N 0.00 -1.50 -3.88; Ti -1.48 0.00 -3.89"}}, "clean_surface": {"work_function_eV": {"r²SCAN+rVV10": 2.79, "rev-vdW-DF2": 3.18, "RPBE": 2.71}, "top_layer's_d_band_centre_from_the_Fermi_level_eV": {"r²SCAN+rVV10": {"Ti": 0.83}}}, "free_atom": {"moment_muB": {"r²SCAN+rVV10": 4.0, "rev-vdW-DF2": 4.0, "RPBE": 4.0}}, "notes_on_the_results": {"doubts": ["For the clean slab, the program warned in r²SCAN+rVV10 that it couldn't rule out a lower magnetic state.", "For the lowest site and saddle of the hop, the program warned in RPBE that some electron density remains in the middle of the vacuum."]}, "run_times": ["r²SCAN+rVV10 relaxation of a clean slab (72 atoms): 568 s on 16 vCPUs (AMD EPYC).", "search for sites and paths on the learned potential PET-MAD-S v1.6.0 (73 atoms): 116 s on 8 vCPUs (AMD EPYC).", "r²SCAN+rVV10 single points that steer the search in the DFT code, 2 runs (73 atoms): 505 to 550 s each on 16 vCPUs (Intel Xeon).", "search for sites and paths on the learned potential PET-MAD-S v1.6.0, corrected to the DFT points so far, 2 runs (73 atoms): 178 to 190 s each on 8 vCPUs (AMD EPYC).", "r²SCAN+rVV10 points that settle a minimum, and its search for lower states, in the DFT code (73 atoms): 3,701 s on 16 vCPUs (Intel Xeon).", "r²SCAN+rVV10 points that settle a saddle, and its search for lower states, in the DFT code (73 atoms): 3,092 s on 16 vCPUs (AMD EPYC).", "r²SCAN+rVV10 single point of a clean slab, with the search for lower states, in the DFT code (72 atoms): 1,481 s on 16 vCPUs (AMD EPYC).", "r²SCAN+rVV10 states of a free atom in the DFT code (1 atoms): 363 s on 8 vCPUs (AMD EPYC).", "r²SCAN+rVV10 single points for the adatom's vibrations in the DFT code, 2 runs (73 atoms): 441 to 1,697 s each on 16 vCPUs (AMD EPYC 9755, Intel Xeon).", "rev-vdW-DF2 relaxation of a clean slab, 2 runs (72 atoms): 22 to 269 s each on 16 vCPUs (AMD EPYC).", "rev-vdW-DF2 single point of a clean slab, with the search for lower states, in the DFT code (72 atoms): 230 s on 16 vCPUs (AMD EPYC).", "rev-vdW-DF2 states of a free atom in the DFT code (1 atoms): 53 s on 8 vCPUs (AMD EPYC).", "rev-vdW-DF2 points that settle a minimum, and its search for lower states, in the DFT code (73 atoms): 494 s on 16 vCPUs (AMD EPYC).", "rev-vdW-DF2 points that settle a saddle, and its search for lower states, in the DFT code (73 atoms): 797 s on 16 vCPUs (Intel Xeon).", "RPBE relaxation of a clean slab, 2 runs (72 atoms): 26 to 219 s each on 16 vCPUs (AMD EPYC).", "RPBE single point of a clean slab, with the search for lower states, in the DFT code (72 atoms): 207 s on 16 vCPUs (AMD EPYC).", "RPBE states of a free atom in the DFT code (1 atoms): 70 s on 8 vCPUs (AMD EPYC).", "RPBE points that settle a minimum, and its search for lower states, in the DFT code (73 atoms): 497 s on 16 vCPUs (AMD EPYC).", "RPBE points that settle a saddle, and its search for lower states, in the DFT code (73 atoms): 1,701 s on 16 vCPUs (Intel Xeon)."]}